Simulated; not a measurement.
{"formula": "Li2HoIO6", "space_group": "R-3", "property": "band gap", "method": {"name": "HSE06, without phonons or spin–orbit coupling, but for the values that name the coupling", "program": "our DFT code", "known_error": "In our tests on crystals other than halides to which it gave 4 to 6 eV, HSE06 missed 14 measured band gaps by 0.4 eV on average, nearly always too narrow, and 28 edges of absorption by as much, either way."}, "notes": ["Real 4f levels can lie within the gap, and absorb light below it.", "Coordinates of k are in the reciprocal axes of the conventional cell.", "The remaining notes are on the crystal's structure and ground state.", "Ho is calculated as trivalent, with its 4f electrons held in the core, so their moment and levels are left out. Its PAW file is pslibrary's, regenerated with an added f projector that was set by agreement with VASP.", "The ground state's values with spin–orbit coupling are our DFT code's without it, plus the changes that VASP finds in r²SCAN, since our DFT code can't add it with our PAW files that hold 4f electrons in the core."], "caution": "Some of these results are doubtful; see the notes after them.", "structure": {"cell": {"a": 5.135, "c": 15.036}, "sites": [["Li", "6c", 0, 0, 0.2003], ["Ho", "3a", 0, 0, 0], ["I", "3b", 0, 0, 0.5], ["O", "18f", 0.0217, 0.3773, 0.2373]], "relaxed_in": "r²SCAN", "starting_structure": "a calculated one from the Alexandria database"}, "values": {"band_gap_eV": 4.92, "gap_type": "indirect", "valence_top_at": "zone-boundary point k = (0.5, 0, 0.5)", "conduction_bottom_at": "zone-boundary point k = (0, 0.5, 1)", "least_direct_gap_eV": 5.12, "least_direct_gap_at": "zone-boundary point k = (0, 0.5, 1)", "band_gap_with_spin_orbit_eV": 4.92, "least_direct_gap_with_spin_orbit_eV": 5.12}, "ground_state": {"method": "r²SCAN", "program": "our DFT code", "energy_above_hull_meV_per_atom": 0, "band_gap_eV": 3.7, "band_gap_with_spin_orbit_eV": 3.7, "magnetic_order_without_4f_moments": "none"}, "notes_on_the_results": {"notes": ["Spin–orbit coupling doesn't change the gap in VASP's r²SCAN on this structure, and so is taken not to change HSE06's. That is only an estimate. The least direct gap with it is estimated in the same way. The coupling can't be added in our DFT code, since our PAW files with 4f electrons in the core are only scalar-relativistic."]}, "run_times": {"this_property": ["Our DFT code, HSE06 single point with band energies (10 atoms, 4×4×4 k-mesh, bands at 1 k-point): 20 s on 16 vCPUs (Intel Xeon)."]}}